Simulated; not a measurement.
{"formula": "HfFeCo", "space_group": "Imma", "property": "Bader charges", "method": {"name": "r²SCAN, with Bader's analysis of the density", "program": "our DFT code", "known_error": "In our tests on over 100 crystals, our DFT code's and VASP's mean charges of an element differed by 0.01 e in the median, and by about 0.3 e at most, in perchlorates, where our DFT code's match a calculation with all the electrons."}, "notes": ["A Bader charge is not an oxidation state: in a salt it's usually smaller, and in an alloy it also counts how the atoms share the space.", "Our own script averages the atoms' charges, and gives any maximum of the density on a bond between two like atoms of a non-metal or metalloid to those atoms.", "Electrons between the atoms, as in an electride, count as an atom's unless the density has a maximum there.", "The values leave out spin–orbit coupling.", "The remaining notes are on the crystal's structure and ground state.", "r²SCAN puts the magnetic metals Cr, Fe and Co too low in energy beside many of their compounds, so one that has been made can seem unstable, most of all where that element is among its competing phases.", "r²SCAN can give a metal moments that are too large, or that the real one lacks, and can choose the wrong order."], "structure": {"cell": {"a": 4.874, "b": 5.059, "c": 6.848}, "sites": [["Hf", "4e", 0, 0.25, 0.6231], ["Fe", "4c", 0.25, 0.25, 0.25], ["Co", "4a", 0, 0, 0]], "relaxed_in": "r²SCAN", "starting_structure": "a calculated one from the Alexandria database"}, "values": {"mean_charges_e": {"Hf": 1.36, "Fe": -0.49, "Co": -0.88}, "mean_basin_volumes_Å3": {"Hf": 14.0, "Fe": 13.7, "Co": 14.5}}, "ground_state": {"method": "r²SCAN", "program": "our DFT code", "energy_above_hull_meV_per_atom": 49, "magnetic_order": "ferromagnetic"}, "run_times": {"this_property": ["Our DFT code, r²SCAN single point with Bader charges (6 atoms, 10×10×10 k-mesh, spin-polarised): 85 s on 4 vCPUs (AMD EPYC)."]}}